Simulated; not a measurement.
{"formula": "PaSnBr6", "space_group": "C2/m", "property": "magnetic ground state among collinear orders", "method": {"name": "r²SCAN+rVV10", "program": "dft", "known_error": "On compounds of Ce, Yb and the actinides in our tests, it told rightly whether a magnet has a net moment or is an antiferromagnet in 29 of 41, and gave moments to 30 of 43 that have no magnetic order. Its competing phases and elements may have used any of our builds. Put on one zero, their energies agreed within 0.13 meV per atom in nine of ten, but about one magnetic run in fifty ended in another state."}, "notes": ["The moments are spins alone, and a site's is that within a sphere whose radius is about 0.4 of its atom's shortest bond.", "The values with spin–orbit coupling rest on a further run, with no atom moved and the spins started along c. All the others leave it out.", "Few compounds of Pa have been made, so a missing competing phase is likelier than usual.", "A partly filled 5f shell has several states in r²SCAN, and a calculation can end in one that is up to 0.1 eV per atom above the lowest, with another gap and another ranking of the magnetic orders.", "The moments on protactinium are the spins alone, without the orbital moment, which opposes the spin and is usually as large or larger. The real moments on protactinium, and their order, may be quite different, or they may vanish.", "r²SCAN puts the filled 5f levels of protactinium too high and the empty ones too low, so the real gap may be much wider than r²SCAN's, as it was by 1.5 to 2 eV in our tests of three dioxides.", "With spin–orbit coupling a gap in r²SCAN+rVV10 is usually too narrow, so it needn't be nearer the real one than the gap without."], "caution": "Some of these results are doubtful; see the notes after them.", "structure": {"cell": {"a": 7.171, "b": 11.615, "c": 7.13, "beta": 106.69}, "sites": [["Pa", "2a", 0, 0, 0], ["Sn", "2d", 0, 0.5, 0.5], ["Br", "4i", 0.2537, 0, 0.7684], ["Br", "8j", 0.2319, 0.1668, 0.2456]], "relaxed_in": "r²SCAN+rVV10", "starting_structure": "a calculated one from the Alexandria database"}, "values": {"magnetic_order": "antiferromagnetic", "kind_of_order_is_decided_in_this_method": false, "net_moment_μB_per_formula_unit": 0.0, "site_moments_μB": {"Pa": [0.97, -0.97]}, "with_spin_orbit": {"sizes_of_spin_moments_μB": {"Pa": 0.9}}, "without_it_on_the_same_k_points": {"sizes_of_spin_moments_μB": {"Pa": 0.97}}, "list_of_orders": [{"order": "the ground state's order (spins opposed in none of the Pa–Pa pairs at 6.83 Å, all at 7.13 Å and none at 7.17 Å)", "energy_meV_per_magnetic_atom": -0.3}, {"order": "spins opposed in half of the Pa–Pa pairs at 6.83 Å, none at 7.13 Å and all at 7.17 Å", "energy_meV_per_magnetic_atom": -0.3}, {"order": "spins opposed in all of the Pa–Pa pairs at 6.83 Å, all at 7.13 Å and none at 7.17 Å", "energy_meV_per_magnetic_atom": -0.2}, {"order": "parallel spins", "energy_meV_per_magnetic_atom": 0}]}, "ground_state": {"method": "r²SCAN+rVV10", "program": "dft", "energy_above_hull_meV_per_atom": 30}, "notes_on_the_results": {"notes": ["By their coarse meshes of k-points, the list's energies can be several meV off.", "The lowest orders that were compared lie within 1 meV per magnetic atom of each other, so in this method the crystal would order only below about 10 K, if at all, unless other pairs of spins couple more strongly.", "The magnetic order is undecided, since the lowest states are too close to rank with confidence. One of them has a net moment of 1.0 μB per formula unit, and the values are for another. Spins are parallel out to 6.83 Å, and opposed in all of the Pa–Pa pairs at 7.13 Å and in none at 7.17 Å. The spins form alternating (001) layers, 6.8 Å apart. With its spins parallel, the net moment is 1.00 μB per formula unit, which counts the spin outside the spheres too.", "This is the lowest state found from 11 collinear starts. The list's distances and energies, per Pa, are from rougher runs with fewer k-points, on the structure relaxed from parallel spins. With the full k-points, and relaxed only where that promised a gain, this state lies 0.3 meV per Pa below parallel spins. Relaxing this order promised next to no gain, so its structure is the one to which the parallel start relaxed. The gap depends on the order: in r²SCAN+rVV10 and on the same k-points, another state, with a net moment of 1.0 μB per formula unit, has a gap that is 0.13 eV narrower. The list leaves out further states, from +0.1 up."]}}